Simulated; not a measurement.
{"formula": "Mg2Si", "space_group": "Fm-3m", "property": "band gap under pressure", "method": {"name": "r²SCAN, from cells of slightly less and more volume with the shape and atoms relaxed, at 0 K", "program": "dft", "known_error": "In our tests of r²SCAN on nine mostly stiff crystals without moments, the gap's dE/d ln V was on average 1.0 eV from the measured one and its dE/dP 7 meV per GPa, though a soft crystal's error per GPa can be many times that."}, "caution": "Some of these results are doubtful; see the notes after them.", "values": {"gap_slope_with_pressure_meV_per_GPa": -18.9, "gap_slope_with_log_volume_eV": 1.1, "least_direct_gap_slope_with_log_volume_eV": null, "hydrostatic_bulk_modulus_GPa": 58.2}, "measured": ["The measured bulk modulus is 55 GPa (quoted by Jin et al., RSC Advances, 2016).", "Crystals usually soften as they warm, so a modulus that is measured at room temperature tends to lie below the true one at 0 K.", "Measured: bulk modulus 57 GPa.", "Measured: bulk modulus 55 GPa."], "structure": {"cell": {"a": 6.338}, "sites": [["Mg", "8c", 0.25, 0.25, 0.25], ["Si", "4a", 0, 0, 0]], "relaxed_in": "r²SCAN", "starting_structure": "a measured one from the Crystallography Open Database"}, "ground_state": {"method": "r²SCAN", "program": "dft", "energy_above_hull_meV_per_atom": 0, "band_gap_eV": 0.44, "magnetic_order": "none"}, "notes_on_the_results": {"notes": ["With 2% less and more volume (steps of 0.02 in ln V), and the shape and atoms relaxed, the pressure changes by +1.21 and −1.12 GPa, which is a bulk modulus of 58.2 GPa.", "The r²SCAN gap changes by −22 meV when squeezed and by +21 meV when stretched, so dE/d ln V is 1.10 eV and dE/dP is −18.9 meV per GPa.", "The least direct gap changes by +4 meV when squeezed and by −105 meV when stretched. Those make no single slope. The squeezed side alone gives a dE/d ln V of −0.20 eV and the stretched side −5.25, and neither counts as a result.", "The remaining notes are on the crystal's structure and ground state.", "In r²SCAN, a gap as narrow as this crystal's is often half the real one, or less."]}, "run_times": {"this_property": ["r²SCAN relaxation in a fixed cell, 3 runs (3 atoms, 9×9×9 k-mesh, 1 step): 2 to 12 s each on 4 vCPUs, summing to 16 s.", "r²SCAN single point with band energies, 3 runs (3 atoms, 7×7×7 k-mesh, bands at 33 k-points): 1 s each on 4 vCPUs (AMD EPYC), summing to 3 s.", "Together these used 76 vCPU-seconds."]}}